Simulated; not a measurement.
{"formula": "Ti3NiIr2GaAl2", "space_group": "Amm2", "property": "Mössbauer parameters", "of": {"nucleus": "193Ir"}, "method": {"name": "r²SCAN", "program": "dft", "known_error": "These runs use's own PAW data, which differ from the ground state's."}, "notes": ["Spin–orbit coupling is left out, which can move the gradients at and beside Ir. In our tests it moved some heavy elements' by next to nothing, and Bi's in Bi₂Se₃ by over half."], "structure": {"cell": {"a": 3.013, "b": 12.26, "c": 7.134}, "sites": [["Ti", "2a", 0, 0, 0], ["Ti", "4d", 0, 0.1929, 0.4121], ["Ni", "2a", 0, 0, 0.6044], ["Ir", "4e", 0.5, 0.1691, 0.1038], ["Ga", "2b", 0.5, 0, 0.3383], ["Al", "4e", 0.5, 0.1313, 0.7408]], "relaxed_in": "r²SCAN", "starting_structure": "a calculated one from the Open Quantum Materials Database"}, "values": {"sites": {"Ir": {"isomer_shift_mm_per_s": 1.43, "quadrupole_splitting_mm_per_s": 4.13, "Vzz_1e21_V_per_m2": 26.5, "asymmetry": 0.26, "Vzz_axis": "along a"}}}, "ground_state": {"method": "r²SCAN", "program": "dft", "energy_above_hull_meV_per_atom": 12, "magnetic_order": "none"}, "notes_on_the_results": {"notes": ["The parameters are for atoms at rest. Velocities are for the γ ray of 73 keV. The splitting has the sign of eQVzz, for the ground level's tabulated quadrupole moment Q of +751 mb (Stone, IAEA, INDC(NDS)-0833, 2021).", "By Löwdin's projections in the DFT code, Ir's d orbitals hold 7.98 electrons, and dxy + dx²−y² − (dxz + dyz)/2 − dz² is +0.11, with z along the axis of Vzz. These counts move charge from anions to cations, so they compare only between sites with like neighbours, and to about 0.03 electron. A positive imbalance makes Vzz more positive, but uneven p orbitals, which aren't counted, often outweigh it.", "The isomer shift is against Ir metal, from the density at the nucleus by a straight line that is fitted to the measured shifts of 7 sites. So few sites make the known error itself unsure, and five of them are complex ions, which we calculated in salts of our own choice."]}, "run_times": {"this_property": ["r²SCAN single point with electric field gradients (9 atoms, 3,072 k-points): 93 s on 4 vCPUs (Intel Xeon).", "r²SCAN single point with electric field gradients on a coarser k-mesh as a check (9 atoms, 1,440 k-points): 68 s on 4 vCPUs (Intel Xeon).", "r²SCAN single point (9 atoms, 660 k-points): 51 s on 4 vCPUs (AMD EPYC).", "Together these used 14 vCPU-minutes."]}}